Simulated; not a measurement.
{"formula": "Ca2GaSn", "space_group": "P2_1/m", "property": "orbital make-up of the electronic states", "method": {"name": "r²SCAN, with Löwdin's projections of the states", "program": "our DFT code", "known_error": "In our tests on 61 crystals, our DFT code and VASP agreed within 0.05 eV on a centre and 1 point on a share nine times in ten, but another choice of orbitals often changes a share by 10 to 60% of itself, and typically moves a centre by 0.1 eV, or by 0.3 for an early metal's d and 0.7 for a metal's p."}, "notes": ["Our DFT code projects the states on free atoms' orbitals, made orthogonal by Löwdin's method, and our own script averages over energy, so counts and shares are approximate.", "A shell's centre is the mean energy of the middle 80% of its filled states, over all its element's atoms, and its marks are the means around their 10% and 90% points. Its count includes its share of the bonds, so a formally empty shell has one too.", "Energies are from the Fermi level, and states are counted down to −17 eV. A shell may have gaps between its marks, so its centre is a mean and needn't be a level. Weight in a distant band can pull a mark far out, and the centre too.", "Densities of states are of both spins, and are converged to about 5%, except beside narrow peaks and in dips. Those at the Fermi level are averaged over about 0.1 eV, so beside a steep edge they take in its tail.", "The rest of the states lies in shells that aren't named, such as most elements' outer s, or in no orbital, as between the atoms. Most metals' empty p shells aren't projected on, so their neighbours' counts and shares take in part of that weight.", "The empty d shell of Ca is projected on for the shares, and not for the counts.", "The d shell of Ca is wide enough to take in part of the neighbours' states, so its weight at the Fermi level can be too high.", "These states are calculated without spin–orbit coupling, which would split Sn 5p."], "caution": "The crystal's structure or ground state is in some doubt; see the notes after the results.", "values": {"filled_shells": {"Ga 4s": {"electrons_per_atom": 1.5, "centre_eV": -5.78, "lower_mark_eV": -8.5, "upper_mark_eV": -2.4}, "Ga 4p": {"electrons_per_atom": 2.9, "centre_eV": -1.59, "lower_mark_eV": -5.4, "upper_mark_eV": -0.3}, "Sn 5s": {"electrons_per_atom": 1.5, "centre_eV": -7.17, "lower_mark_eV": -8.6, "upper_mark_eV": -3.9}, "Sn 5p": {"electrons_per_atom": 3.6, "centre_eV": -1.89, "lower_mark_eV": -4.8, "upper_mark_eV": -0.7}}, "states_at_the_fermi_level_per_eV_per_atom": 0.36, "mean_states_per_eV_per_atom_in_ranges_from_the_fermi_level": {"−1.5 to 0 eV": 0.65, "−0.3 to 0 eV": 0.53, "0 to 0.3 eV": 0.27, "0 to 1.5 eV": 0.44}, "shares_at_the_fermi_level_percent": {"Ca 3d": 41, "Ga 4p": 37, "Sn 5p": 17, "Ga 4s": 1, "the rest": 4}, "states_at_the_fermi_level_per_eV_per_atom_of_its_element": {"Ca 3d": 0.3, "Ga 4s": 0.012, "Ga 4p": 0.54, "Sn 5s": 0.006, "Sn 5p": 0.24}}, "structure": {"cell": {"a": 6.132, "b": 4.336, "c": 8.923, "beta": 107.41}, "sites": [["Ca", "2e", 0.2023, 0.25, 0.4263], ["Ca", "2e", 0.7162, 0.25, 0.9342], ["Ga", "2e", 0.1347, 0.25, 0.789], ["Sn", "2e", 0.64, 0.25, 0.2854]], "relaxed_in": "r²SCAN", "starting_structure": "a calculated one from the Alexandria database"}, "ground_state": {"method": "r²SCAN", "program": "our DFT code", "energy_above_hull_meV_per_atom": 23, "magnetic_order": "none"}, "notes_on_the_results": {"notes": ["Within 1.5 eV of the Fermi level the density of states, per eV and atom and averaged over about 0.1 eV, is highest (0.87) at −1.15 eV. It stays above half of that from −2.23 to −0.68 eV, which reaches beyond those 1.5 eV. Within 1.5 eV of the Fermi level it is lowest (0.23) at +0.30 eV.", "The remaining notes are on the crystal's structure and ground state.", "Another structure of this formula, one from the Materials Project in space group Amm2, lies 6 meV per atom below the crystal."]}, "run_times": {"this_property": ["Our DFT code, r²SCAN single point with density of states, 2 runs (8 atoms, 192 k-points, 1,320-point k-mesh for the density of states): 31 to 32 s each on 16 vCPUs (AMD EPYC).", "Of these, the runs added for the analysis of the shells (methods run: r²SCAN) used 8.3 vCPU-minutes.", "Of these, the runs added for the analysis of the Fermi level (methods run: r²SCAN) used 8.5 vCPU-minutes.", "A calculation may also rest on runs that weren't added for it."]}}